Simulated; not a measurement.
{"formula": "Ba3ScU2O9", "space_group": "Cm", "property": "band gap", "method": {"name": "HSE06, without phonons or spin–orbit coupling", "program": "dft", "known_error": "We have no test on such magnets, and in our tests on four magnetic dioxides of actinides HSE06 missed the measured gap by 0.3 eV on average."}, "notes": ["The least direct gap is taken within one spin.", "Spin–orbit coupling, which is left out, splits a partly filled f shell, and may change this gap markedly.", "Coordinates of k are in the reciprocal axes of the conventional cell.", "The remaining notes are on the crystal's structure and ground state.", "The ground state's moments on uranium are the spins alone, without the orbital moments that spin–orbit coupling brings. The real moments on uranium, and their order, may be quite different, or they may vanish.", "r²SCAN+U can choose the wrong magnetic order, or give one to a crystal that really has none.", "With a U, an order of the f orbitals can distort a crystal far more than it really does."], "caution": "The crystal's structure or ground state is in some doubt; see the notes after the results.", "values": {"band_gap_eV": 2.07, "gap_type": "indirect", "valence_top_at": "zone-boundary point k = (0.5, 0.5, 0)", "conduction_bottom_at": "zone-boundary point k = (0, 0, 0.5)", "least_direct_gap_eV": 2.18, "least_direct_gap_at": "zone-boundary point k = (0.5, 0.5, 0)", "band_gap_with_spin_orbit_eV": null, "sizes_of_the_largest_moments_within_atomic_spheres_μB": {"U": 1.59}}, "structure": {"cell": {"a": 10.563, "b": 6.109, "c": 7.526, "beta": 90.29}, "sites": [["Ba", "2a", 0, 0, 0], ["Ba", "2a", 0.331, 0, 0.6574], ["Ba", "2a", 0.664, 0, 0.3171], ["Sc", "2a", 0.3304, 0, 0.1548], ["U", "2a", 0.661, 0, 0.8369], ["U", "2a", 0.9985, 0, 0.4802], ["O", "2a", 0.174, 0, 0.3406], ["O", "2a", 0.4763, 0, 0.9759], ["O", "2a", 0.8278, 0, 0.6356], ["O", "4b", 0.0748, 0.2446, 0.6573], ["O", "4b", 0.2349, 0.244, 0.0093], ["O", "4b", 0.4239, 0.2478, 0.3112]], "relaxed_in": "r²SCAN+U (U = 1 eV on uranium)", "starting_structure": "a calculated one from the Alexandria database"}, "ground_state": {"method": "r²SCAN+U", "program": "dft", "energy_above_hull_meV_per_atom": 26, "band_gap_eV": 1.16, "band_gap_with_spin_orbit_eV": 0.89, "magnetic_order": "ferromagnetic", "kind_of_order_is_decided_in_this_method": false}, "notes_on_the_results": {"notes": ["Both edges belong to the majority spin.", "HSE06 with spin–orbit coupling isn't set up here for magnets. The change that the coupling makes in r²SCAN+U would leave a gap of 1.80 eV, but what it does to this partly filled shell there needn't hold in HSE06.", "The remaining notes are on the crystal's structure and ground state.", "The crystal's relaxation began in space group P-3m1 with 15 atoms in the primitive cell, and didn't keep that symmetry.", "The magnetic order is undecided, since an order that lay near or below parallel spins in rougher runs has no final run on this structure."]}, "run_times": {"this_property": ["HSE06 single point with band energies, 2 runs (15 atoms, 36 k-points, bands at 6 k-points, spin-polarised): 4.9 to 6.1 min each on 16 vCPUs (Intel Xeon).", "PBEsol+U single point, 2 runs (15 atoms, 16 k-points, spin-polarised): 8 to 17 s each on 4 vCPUs (AMD EPYC).", "PBEsol+U search for the lowest filling of the orbitals (15 atoms, 16 k-points, spin-polarised, light settings): 99 s on 4 vCPUs (AMD EPYC).", "Together these used 3.1 vCPU-hours."]}}